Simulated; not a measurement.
{"formula": "Rb3Sc2UTe6", "space_group": "C2/m", "property": "magnetic ground state among collinear orders", "method": {"name": "r²SCAN+rVV10", "program": "dft", "known_error": "On compounds of Ce, Yb and the actinides in our tests, it told rightly whether a magnet has a net moment or is an antiferromagnet in 29 of 41, and gave moments to 30 of 43 that have no magnetic order. Its competing phases and elements may have used any of our builds. Put on one zero, their energies agreed within 0.13 meV per atom in nine of ten, but about one magnetic run in fifty ended in another state."}, "notes": ["The moments are spins alone, and a site's is that within a sphere whose radius is about 0.4 of its atom's shortest bond.", "The values with spin–orbit coupling rest on a further run, with no atom moved and the spins started along c. All the others leave it out. A small change in an actinide's spin doesn't show that the coupling matters little.", "A partly filled 5f shell has several states in r²SCAN, and a calculation can end in one that is up to 0.1 eV per atom above the lowest, with another gap and another ranking of the magnetic orders.", "The moments on uranium are the spins alone, without the orbital moment, which opposes the spin and is usually as large or larger. The real moments on uranium, and their order, may be quite different, or they may vanish.", "The ground state's two gaps alone don't show whether spin–orbit coupling has inverted the bands.", "With spin–orbit coupling a gap in r²SCAN+rVV10 is usually too narrow, unless the bands are inverted, so it needn't be nearer the real one than the gap without."], "caution": "Some of these results are doubtful; see the notes after them.", "values": {"magnetic_order": "ferromagnetic", "kind_of_order_is_decided_in_this_method": false, "net_moment_μB_per_formula_unit": 3.0, "magnetisation_T": 0.082, "site_moments_μB": {"Sc": 0.03, "U": 2.77}, "with_spin_orbit": {"sizes_of_spin_moments_μB": {"U": 2.62}, "net_spin_moment_μB_per_formula_unit": 2.88}, "without_it_on_the_same_k_points": {"sizes_of_spin_moments_μB": {"U": 2.77}, "net_spin_moment_μB_per_formula_unit": 3.0}, "list_of_orders": [{"order": "spins opposed in half of the U–U pairs at 7.64 Å and all at 8.79 Å", "energy_meV_per_magnetic_atom": -0.9}, {"order": "spins opposed in half of the U–U pairs at 7.64 Å and none at 8.79 Å", "energy_meV_per_magnetic_atom": -0.9}, {"order": "parallel spins", "energy_meV_per_magnetic_atom": 0}, {"order": "spins opposed in none of the U–U pairs at 7.64 Å and all at 8.79 Å", "energy_meV_per_magnetic_atom": 0.1}, {"order": "spins opposed in all of the U–U pairs at 7.64 Å and none at 8.79 Å", "energy_meV_per_magnetic_atom": 1.0}]}, "structure": {"cell": {"a": 7.642, "b": 13.233, "c": 8.793, "beta": 106.9}, "sites": [["Rb", "2a", 0, 0, 0], ["Rb", "4g", 0, 0.3392, 0], ["Sc", "4h", 0, 0.1674, 0.5], ["U", "2d", 0, 0.5, 0.5], ["Te", "4i", 0.2135, 0, 0.6948], ["Te", "8j", 0.2416, 0.3243, 0.6973]], "relaxed_in": "r²SCAN+rVV10", "starting_structure": "a calculated one from the Alexandria database"}, "ground_state": {"method": "r²SCAN+rVV10", "program": "dft", "energy_above_hull_meV_per_atom": 10}, "notes_on_the_results": {"notes": ["By their coarse meshes of k-points, the list's energies can be several meV off.", "The magnetic order is undecided, since the lowest states are too close to rank with confidence. One of them has opposed spins and no net moment, and the values are for another. The spins lie 7.6 Å or more apart and hardly couple, so they would be paramagnetic at all but the lowest temperatures.", "This is the lowest state found from seven collinear starts. The list's distances and energies, per U, are from rougher runs with fewer k-points, on the structure relaxed from parallel spins. With the full k-points, and relaxed only where that promised a gain, the best other state lies 0.9 meV per U higher. The gap depends on the order: in r²SCAN+rVV10 and on the same k-points, another state, with opposed spins and no net moment, has a gap that is 0.09 eV wider. The list leaves out further states, from +1.0 up.", "In r²SCAN+rVV10, a gap as narrow as this crystal's is often half the real one, or less."]}}